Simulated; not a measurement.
{"formula": "Ba2Cu2NpS5", "space_group": "C2/m", "property": "refractive index and optical absorption", "method": {"name": "r²SCAN by independent particles, moved to HSE06's gap, without excitons, local fields, phonons or spin–orbit coupling", "program": "dft", "known_error": "In our test on PbTe, whose gap spin–orbit coupling nearly closes, this method falsely made it a solar cell of 28% efficiency."}, "notes": ["In a magnet one shift for all transitions is crude, and those within an ion's own shell, which colour many such crystals, are missing. With Np, spin–orbit coupling could lower the edge by anything from almost nothing to about 1.2 eV, and no value from this spectrum is corrected for that. If p, d or f levels of Np form a band edge, spin–orbit coupling mixes them, which can brighten a weak or forbidden transition, though not one that parity forbids. r²SCAN misplaces the f levels of Np, so the transitions from or to them are unreliable.", "Spin–orbit coupling, which is left out, splits a partly filled f shell, and may change the gap and this spectrum markedly.", "The onsets share the error of HSE06's gap. We have no test on such magnets, and in our tests on four magnetic dioxides of actinides HSE06 missed the measured gap by 0.3 eV on average.", "The remaining notes are on the crystal's structure and ground state.", "A partly filled 5f shell has several states in r²SCAN, and a calculation can end in one that is up to 0.1 eV per atom above the lowest, with another gap and another ranking of the magnetic orders.", "The ground state's moments on neptunium are the spins alone, without the orbital moments that spin–orbit coupling brings. The real moments on neptunium, and their order, may be quite different, or they may vanish.", "r²SCAN puts the filled 5f levels of neptunium too high and the empty ones too low, so the real gap may be much wider than r²SCAN's.", "With spin–orbit coupling a gap in r²SCAN is usually too narrow, so it needn't be nearer the real one than the gap without.", "r²SCAN can choose the wrong magnetic order, or give one to a crystal that really has none."], "caution": "Some of these results are doubtful; see the notes after them.", "values": {"refractive_index_at_long_wavelengths": 2.56, "electronic_permittivity": 6.56, "refractive_index_at_589_nm": 2.98, "refractive_index_at_589_nm_by_polarisation": {"nearly perpendicular to the bc plane": 2.67, "at 7° from c": 3.2, "along b": 3.11}, "birefringence_at_long_wavelengths": 0.246, "birefringence_at_589_nm": 0.527, "abbe_number": null, "onset_of_direct_absorption_at_1_per_μm_eV": 1.94, "onset_above_band_gap_eV": 0.34, "onset_of_direct_absorption_at_10_per_μm_eV": 2.08, "direct_absorption_at_589_nm_per_μm": 10, "efficiency_of_an_ideal_solar_cell_0.5_μm_thick_by_direct_absorption_percent": 19.2}, "structure": {"cell": {"a": 13.639, "b": 4.076, "c": 9.35, "beta": 115.97}, "sites": [["Ba", "4i", 0.1769, 0, 0.6986], ["Cu", "4i", 0.4472, 0, 0.7025], ["Np", "2a", 0, 0, 0], ["S", "2d", 0, 0.5, 0.5], ["S", "4i", 0.1432, 0, 0.3071], ["S", "4i", 0.3891, 0, 0.0649]], "relaxed_in": "r²SCAN", "starting_structure": "a calculated one, made by putting other elements into a structure from the Materials Project or the Crystallography Open Database and relaxing it with the learned potential PET-OMat"}, "ground_state": {"method": "r²SCAN", "program": "dft", "energy_above_hull_meV_per_atom": 0, "magnetic_order": "antiferromagnetic", "kind_of_order_is_decided_in_this_method": false}, "notes_on_the_results": {"notes": ["Spin–orbit coupling takes much of r²SCAN's gap, so this spectrum, which lacks it, may be far from the real one.", "Every transition is moved up by 0.90 eV, which makes the least direct gap 1.84 eV, as in HSE06. The band gap in HSE06 is 1.59 eV, and without phonons nothing is absorbed between the two.", "The transition across r²SCAN's least direct gap is forbidden or nearly so: its Kane energy 2|p|²/m is under 0.01 eV. The first transition at that point whose mean Kane energy is 1 eV or more lies 2.04 eV higher.", "The polarisations' onsets lie close together: their spread, from where one reaches 1 per μm to where all do, is 0.06 eV.", "Up to 9 eV, the mean ε₂, smoothed by 0.1 eV, has 5 peaks, of which the lowest in energy and the most prominent are 3.5 at 2.5 eV, 5.5 at 4.5 eV, 6.6 at 5.7 eV and 7.5 at 8.5 eV.", "Light of 589 nm lies above the direct gap, so the index there is the real part of a complex one, which we haven't tested and which can change fast with the wavelength. The mean index doesn't rise from 656 nm to 486, where it is 2.97 and 2.78, so it has no Abbe number.", "Sunlight (AM1.5G) offers 25.7 mA/cm² above the band gap of 1.59 eV, of which a film 500 nm thick on a mirror, with no reflection at its front, absorbs 16.3 by direct transitions. With only the radiative loss of a perfect absorber with that gap, a film's efficiency would be 19.2%.", "The remaining notes are on the crystal's structure and ground state.", "The magnetic order is undecided, since the lowest states are too close to rank with confidence.", "The gap depends on the order: in r²SCAN and on the same k-points, another state, with a net moment of 3.0 μB per formula unit, has a gap that is 0.07 eV narrower."]}, "run_times": {"this_property": ["HSE06 single point with band energies (20 atoms, 25 k-points, bands at 8 k-points, spin-polarised): 19 min on 16 vCPUs (AMD EPYC).", "HSE06 single point with band energies (20 atoms, 25 k-points, bands at 8 k-points, spin-polarised): 11 min on 32 vCPUs (AMD EPYC).", "PBEsol+U single point, 2 runs (20 atoms, 10 k-points, spin-polarised): 18 to 42 s each on 4 vCPUs (Intel Xeon 6975P-C).", "PBEsol+U single point (20 atoms, 10 k-points, spin-polarised): 44 s on 16 vCPUs (AMD EPYC).", "PBEsol+U search for the lowest filling of the orbitals (20 atoms, 10 k-points, spin-polarised, light settings): 3.7 min on 4 vCPUs (Intel Xeon 6975P-C).", "r²SCAN single point with independent-particle optics, 2 runs (20 atoms, 96 k-points, spin-polarised): 6.8 min (1 k-point for the optics, 74 empty bands) and 25 min (131 empty bands, k·p interpolation between the k-points) on 16 vCPUs.", "Together these used 20 vCPU-hours."]}}